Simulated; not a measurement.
{"formula": "Sc5Co2Ge", "space_group": "I4/mcm", "property": "electric field gradients and quadrupole couplings", "method": {"name": "r²SCAN", "program": "dft", "known_error": "In our tests on 74 crystals, none a known magnet or with a U, 83 quadrupole couplings lay typically 10% from the measured ones, but small ones can be far off, and in four salts with nearly degenerate d orbitals Fe's Mössbauer splittings were mostly 1.6 to 3 times too large."}, "notes": ["The gradients are for atoms at rest. Vzz is the tensor's principal value of largest size. A coupling is the size of eQVzz/h, for the isotope's tabulated quadrupole moment Q (Stone, IAEA, INDC(NDS)-0833, 2021). A site's number counts its element's sites in the structure's order.", "The remaining notes are on the crystal's structure and ground state.", "r²SCAN puts the magnetic metals Cr, Fe and Co too low in energy beside many of their compounds, so one that has been made can seem unstable, most of all where that element is among its competing phases.", "r²SCAN can give a metal moments that are too large, or that the real one lacks, and can choose the wrong order."], "caution": "Some of these results are doubtful; see the notes after them.", "structure": {"cell": {"a": 6.676, "c": 13.717}, "sites": [["Sc", "4c", 0, 0, 0], ["Sc", "16l", 0.1752, 0.6752, 0.1399], ["Co", "8h", 0.3838, 0.8838, 0], ["Ge", "4a", 0, 0, 0.25]], "relaxed_in": "r²SCAN", "starting_structure": "a calculated one from the Alexandria database"}, "values": {"sites": {"Sc1": {"Vzz_1e21_V_per_m2": 5.16, "asymmetry": 0.08, "Vzz_axis": "along c", "isotope": "45Sc", "quadrupole_coupling_size_MHz": 27.4, "highest_NQR_line_MHz": 5.88}, "Sc2": {"Vzz_1e21_V_per_m2": -1.36, "asymmetry": 0.7, "isotope": "45Sc", "quadrupole_coupling_size_MHz": 7.21, "highest_NQR_line_MHz": 1.47}, "Co": {"Vzz_1e21_V_per_m2": 4.27, "asymmetry": 0.36, "isotope": "59Co", "quadrupole_coupling_size_MHz": 43.4, "highest_NQR_line_MHz": 9.18}, "Ge": {"Vzz_1e21_V_per_m2": 4.1, "asymmetry": 0.14, "isotope": "73Ge", "quadrupole_coupling_size_MHz": 19.4, "highest_NQR_line_MHz": 3.23}}}, "ground_state": {"method": "r²SCAN", "program": "dft", "energy_above_hull_meV_per_atom": 74, "magnetic_order": "antiferromagnetic"}, "notes_on_the_results": {"notes": ["At Co and Ge, a coarser mesh of k-points may change the gradient by up to a quarter, or by 0.04 × 10²¹ V/m² where it is small.", "The gradients are those of the magnetic state, whose order, uneven filling of the orbitals or slight distortion can give a site a gradient or an asymmetry that the structure's symmetry forbids. Where it makes a site's atoms differ, the largest is given. Vzz runs from −1.36 to −1.09 at Sc2 and from +2.70 to +4.27 at Co. An NQR line leaves out the hyperfine field of that order, which would split it.", "The remaining notes are on the crystal's structure and ground state.", "In its magnetic order, a distortion strains the crystal by up to 0.4%, which is averaged out in the structure that is given."]}, "run_times": {"this_property": ["r²SCAN single point with electric field gradients (32 atoms, 180 k-points, spin-polarised): 25 min on 32 vCPUs (Intel Xeon).", "r²SCAN single point with electric field gradients (32 atoms, 90 k-points, spin-polarised): 2.4 min on 16 vCPUs (Intel Xeon).", "Together these used 14 vCPU-hours."]}}